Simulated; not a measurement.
{"property": "core-level binding energies and their shifts (XPS)", "surface": "bare amorphous InGaZnO₄", "series": ["Core levels after adsorption of compounds of In on bare amorphous InGaZnO₄, changing the ligands"], "slab": "The slab was cut from a glass that the learned potential PET-MAD-S 1.6 quenched from the melt, and that r²SCAN+rVV10 relaxed to zero stress. Its lower part is held, and carries three split water molecules. That potential placed the water, and annealed the slab, and r²SCAN+rVV10 then chose among several forms. Here its cell has 51 O, 12 Zn, 13 In, 12 Ga, 11 H and 5 C in all, on 1.16 nm², which makes 0.86 of the added species per nm². This is one patch of 1.2 nm² of one glass, whose sites differ from each other and from other patches'.", "definition": "A binding energy is the energy that takes one electron out of that atom's core shell, with the other electrons relaxed and the nuclei held, as in the main line of an X-ray photoelectron spectrum (XPS). It counts from the clean face's vacuum level, with the substrate's own lines held where they are on the clean face, as spectra are aligned in practice. A measured spectrum counts from the sample's Fermi level, and so lies several eV lower, so it's the distances between the lines here, the substrate's included, that compare with one. A shift is this line less the other, so that a positive one is a higher binding energy. Its initial-state part is the change in the depth of the shell's Kohn–Sham level without a hole, and its final-state part is the rest, which is negative where the hole is better screened. Satellites, multiplets and vibrations are left out.", "method": "Plane-wave PAW DFT in VASP 6.6.1, in r²SCAN, HSE06 and PBEsol, all on that one structure, with a cutoff of 450 eV, real-space projectors, Gaussian smearing of 0.05 eV, the Γ point, and the Coulomb kernel cut off across the vacuum. The PAW files are O, Zn, In_d, Ga_d, H and C. Each energy is the difference of two self-consistent total energies, with and without the hole (ΔSCF). The hole is spherical and has no spin, and the rest of the core is frozen. The runs have no spin. The electron leaves the slab. Our own classical correction turns the thin slab, with a hole in every cell, into a thick solid with one hole. It treats the hole as a charge in a layered dielectric (after Komsa and Pasquarello, Phys. Rev. Lett. 110, 095505, 2013), whose permittivity is the slab's own answer to a field in r²SCAN. With a hole the bands' fillings are held, with few or no empty bands, so VASP's warnings of too few bands and of their order are expected. The energy is minimised until a step gains under 3 meV, or for at most 16 steps (twice, if those still gain over 30), in PBEsol from the ground state's orbitals, and then in each other functional from the last one's. That aims at the state which grows out of the ground state, though where the hole pulls an empty level down, electrons can drift into it. Charges are Bader's, from critic2, and count the hole's own. They're only a rough guide to a shift, since a hole makes its atom's basin swell, and the border between two atoms of one element moves easily. So a species' gain of Bader electrons overstates what the hole draws from the slab, most of all where its atom is bonded to the surface. A bond here is a distance within about 0.4 Å of the sum of two covalent radii.", "scale": "The calculation gives only differences, so each functional is made to match one measured line of each element, which no shift depends on: In 3d5/2 at 443.9 eV from the Fermi level in indium (as given by the X-Ray Data Booklet), with HSE06 made to match r²SCAN on InMe3 gas instead; C 1s at 290.84 eV in CH4 gas (as given by Wang and Chong, 2025); Zn 2p3/2 at 1021.8 eV from the Fermi level in zinc (as given by the X-Ray Data Booklet), with HSE06 made to match r²SCAN on ZnMe2 gas instead; O 1s at 539.9 eV in H2O gas (as given by Ozaki et al., 2016); Ga 2p3/2 at 1116.4 eV from the Fermi level in gallium (as given by the X-Ray Data Booklet), with HSE06 made to match r²SCAN on GaMe3 gas instead. ", "known_errors": "Our lab check was on OH, water and small molecules on oxides, half of them on TiO₂. r²SCAN missed 14 measured shifts between two lines of one element in one sample by 0.30 eV on average, or 11% of their mean size (HSE06 by 0.31 eV and PBEsol by 0.29 eV), and by 1.1 at most, and had the right sign in 14 of the 14 of 0.2 eV or more. It missed 4 distances between lines of unlike elements by 0.34 eV on average, or 0.16% (HSE06 by 0.26 eV and PBEsol by 0.53 eV), and by 0.5 at most. That met our own marks. It had no case like this one, with such a species on this sort of substrate, so these values' errors may be larger. The scale of In, Zn and Ga is set in a metallic crystal, and carries over to other materials less well. On such scales r²SCAN's binding energies of gases were off from measurements by -0.1 to +0.1 eV for Sn, -1.2 to -0.3 eV for Ti, -1.1 to -0.3 eV for Cr, +0.3 to +0.4 eV for Fe and +0.2 to +0.9 eV for Co (at most 0.3%), and no other element was tested. A distance between such a line and another element's has that error too, and shifts between like compounds should be surer. On the molecules by which we chose the PAW files, r²SCAN's shifts differed on average from those of all-electron PySCF, whose whole core relaxes, by 0.04 eV for In (2%; 3 molecules; 0.08 eV in the final-state part alone), 0.05 eV for C (1%; 10 molecules; 0.03 eV in the final-state part alone), 0.14 eV for Zn (6%; 3 molecules; 0.29 eV in the final-state part alone), 0.03 eV for O (2%; 8 molecules; 0.05 eV in the final-state part alone) and 0.04 eV for Ga (2%; 4 molecules; 0.29 eV in the final-state part alone). In tests on a few insulators and semiconductors, a line moved by 0.03 eV on average and 0.16 at most with the holes twice as far apart, at the same coverage (21 holes, in PBEsol); by 0.03 eV on average and 0.10 at most with a thicker slab (9 holes, in PBEsol); by 0.01 eV on average and 0.08 at most with a finer k-mesh (15 holes, in PBEsol); by 0.03 eV on average and 0.13 at most with a cutoff of 600 eV and exact projectors (9 holes, in r²SCAN). Between our thin slabs of one compound, the distance of the substrate's own lines from each other varies by up to about 0.4 eV (0.7 in SrTiO₃). No shift of a surface species from a free molecule was checked against measurements, and such a one also has the error of the face's vacuum level. The lines are for this coverage, and include the field of the species in the other cells. In three PBEsol tests outside metals, a quarter of the coverage moved a line by 0.14 to 0.37 eV, or 14 to 27% of the species' change to the vacuum level. A line also depends on its structure: bonds 0.02 Å shorter moved one molecule's Hf 4f by 0.22 eV.", "doubts_on_the_structure": ["It counts as whole, but has 5 In–C bonds stretched by over 18%, and so has gone part of the way to a reaction."], "substrate": {"about": "Its own lines are of a hole on one atom near the clean slab's middle, which is only 5 Å under its outermost atoms, moved by their initial-state shifts to the mean of that element's atoms there.", "binding_energy_eV": {"In 3d5/2": {"r²SCAN": 450.38, "HSE06": 450.5, "PBEsol": 450.19}, "Ga 2p3/2": {"r²SCAN": 1123.01, "HSE06": 1123.15, "PBEsol": 1122.76}, "Zn 2p3/2": {"r²SCAN": 1027.16, "HSE06": 1027.3, "PBEsol": 1027.0}, "O 1s": {"r²SCAN": 536.04, "HSE06": 536.05, "PBEsol": 536.09}}, "standard_deviation_of_those_atoms'_levels_in_r²SCAN_eV": {"In": 0.25, "Ga": 0.2, "Zn": 0.23, "O": 0.27}, "electronic_permittivity_in_the_slab's_middle_in_r²SCAN": 4.3, "change_of_the_vacuum_level_from_the_clean_face's_in_r²SCAN_eV": -0.63}, "lines": [{"line": "In 3d5/2", "atom": "In1", "which_is": "In in InCp, bonded to O of the surface", "atoms_like_it_with_itself": 1, "bond_lengths_ang": {"surface O": [2.21]}, "height_over_the_clean_face's_outermost_heavy_atom_ang": 0.5, "binding_energy_eV": {"r²SCAN": 451.01, "HSE06": 451.08, "PBEsol": 450.9}, "shifts": [{"from": "the substrate's own line", "eV": {"r²SCAN": 0.63, "HSE06": 0.58, "PBEsol": 0.71}, "initial-state_part_in_r²SCAN_eV": 0.44, "final-state_part_in_r²SCAN_eV": 0.19}, {"from": "free InCp's In bonded to 5 C", "eV": {"r²SCAN": 0.37, "HSE06": 0.44, "PBEsol": 0.25}, "initial-state_part_in_r²SCAN_eV": 1.5, "final-state_part_in_r²SCAN_eV": -1.13}], "in_r²SCAN": {"bader_charge_without_and_with_the_hole_e": [0.81, 1.44], "species'_gain_of_bader_electrons_with_the_hole": 0.31, "correction_for_the_hole's_images_already_included_eV": 2.8}}, {"line": "C 1s", "atom": "C2", "which_is": "C in InCp, bonded to H and 2 C, and to Zn of the surface", "atoms_like_it_with_itself": 2, "bond_lengths_ang": {"H": [1.08], "C": [1.4, 1.43], "surface Zn": [2.19]}, "height_over_the_clean_face's_outermost_heavy_atom_ang": 1.0, "binding_energy_eV": {"r²SCAN": 289.92, "HSE06": 290.0, "PBEsol": 289.98}, "shifts": [{"from": "free InCp's C bonded to H, 2 C and In", "eV": {"r²SCAN": 0.05, "HSE06": 0.11, "PBEsol": 0.01}, "initial-state_part_in_r²SCAN_eV": 1.05, "final-state_part_in_r²SCAN_eV": -1.0}], "in_r²SCAN": {"bader_charge_without_and_with_the_hole_e": [-0.15, -1.29], "species'_gain_of_bader_electrons_with_the_hole": 0.28, "range_of_the_like_atoms'_initial-state_shifts_from_this_one_eV": [0.0, 0.1], "correction_for_the_hole's_images_already_included_eV": 2.89}}, {"line": "C 1s", "atom": "C3", "which_is": "C in InCp, bonded to H and 2 C", "atoms_like_it_with_itself": 3, "bond_lengths_ang": {"H": [1.08], "C": [1.38, 1.45]}, "height_over_the_clean_face's_outermost_heavy_atom_ang": 0.7, "binding_energy_eV": {"r²SCAN": 289.78, "HSE06": 289.88, "PBEsol": 289.8}, "shifts": [{"from": "free InCp's C bonded to H, 2 C and In", "eV": {"r²SCAN": -0.09, "HSE06": 0.0, "PBEsol": -0.16}, "initial-state_part_in_r²SCAN_eV": 1.14, "final-state_part_in_r²SCAN_eV": -1.23}], "in_r²SCAN": {"bader_charge_without_and_with_the_hole_e": [-0.1, -1.24], "species'_gain_of_bader_electrons_with_the_hole": 0.24, "range_of_the_like_atoms'_initial-state_shifts_from_this_one_eV": [-0.16, 0.08], "correction_for_the_hole's_images_already_included_eV": 2.85}}, {"line": "Zn 2p3/2", "atom": "Zn4", "which_is": "surface Zn bonded to 3 O, and to C of the species", "atoms_like_it_with_itself": 2, "bond_lengths_ang": {"O": [1.9, 1.91, 2.07], "species C": [2.19]}, "height_over_the_clean_face's_outermost_heavy_atom_ang": -1.1, "binding_energy_eV": {"r²SCAN": 1027.27, "HSE06": 1027.37, "PBEsol": 1027.18}, "shifts": [{"from": "the substrate's own line", "eV": {"r²SCAN": 0.11, "HSE06": 0.07, "PBEsol": 0.18}, "initial-state_part_in_r²SCAN_eV": 0.23, "final-state_part_in_r²SCAN_eV": -0.12}], "in_r²SCAN": {"bader_charge_without_and_with_the_hole_e": [1.25, 1.79], "correction_for_the_hole's_images_already_included_eV": 2.67}}, {"line": "O 1s", "atom": "O5", "which_is": "surface O bonded to Ga and In, and to In of the species", "atoms_like_it_with_itself": 1, "bond_lengths_ang": {"Ga": [1.84], "In": [2.07], "species In": [2.21]}, "height_over_the_clean_face's_outermost_heavy_atom_ang": -0.1, "binding_energy_eV": {"r²SCAN": 536.26, "HSE06": 536.27, "PBEsol": 536.36}, "shifts": [{"from": "the substrate's own line", "eV": {"r²SCAN": 0.22, "HSE06": 0.22, "PBEsol": 0.28}, "initial-state_part_in_r²SCAN_eV": 0.24, "final-state_part_in_r²SCAN_eV": -0.02}], "in_r²SCAN": {"bader_charge_without_and_with_the_hole_e": [-1.25, -0.78], "correction_for_the_hole's_images_already_included_eV": 2.7}}], "agreement_of_the_functionals": {"shifts_whose_sign_they_agree_on": 3, "shifts_whose_sign_they_disagree_on": 0, "other_shifts_within_0.1_eV_of_zero_in_one_or_more": 3, "their_mean_span": "0.12 eV, or 51% of the shifts' mean size"}, "clean_face's_top_atoms'_binding_energies_in_r²SCAN_eV": ["Zn bonded to 3 O, 3.0 Å deep: 1027.48", "Zn bonded to 3 O, 1.9 Å deep: 1028.13", "O bonded to Ga and In, 0.0 Å deep: 535.19", "In bonded to 4 O, 1.1 Å deep: 450.23", "O bonded to 2 Ga and Zn, 3.1 Å deep: 536.43", "O bonded to Zn and 2 Ga, 0.9 Å deep: 537.14", "O bonded to Ga, Zn and In, 2.0 Å deep: 536.06", "O bonded to Ga, Zn and In, 2.1 Å deep: 536.50", "O bonded to 3 Ga, 2.8 Å deep: 535.98", "O bonded to 3 Ga, 1.5 Å deep: 537.15", "O bonded to 2 Ga, 0.4 Å deep: 535.70"], "structure": {"about": "In Å, with z along the outward normal. The atoms with lines are numbered, and the rest of the species and the slab's nearest atoms follow.", "cell_ang": [[10.829, 0.0, 0.0], [0.318, 10.751, 0.0], [0.0, 0.0, 23.0]], "atoms": ["In1 0.00 0.00 0.00", "C2 1.92 -4.90 0.46", "C3 1.69 -2.65 0.19", "Zn4 2.03 -5.52 -1.64", "O5 1.97 0.76 -0.66", "C 0.54 -4.63 0.34", "C 0.37 -3.24 0.11", "C 2.62 -3.65 0.38", "H -0.27 -5.34 0.44", "H -0.55 -2.74 0.40", "H 1.95 -1.61 0.09", "H 3.69 -3.54 0.44", "H 2.34 -5.84 0.78", "Ga 1.54 2.00 -1.95", "O 0.90 -7.04 -1.51", "O 3.82 -5.17 -2.19", "In 3.53 -0.08 -1.74", "O 1.13 -4.22 -2.98", "Zn -0.12 -2.99 -1.97", "O -2.16 -6.04 -0.90", "O 0.12 -1.06 -2.36", "Zn 3.16 -3.51 -2.87", "O 2.84 1.52 -3.14", "O -0.40 1.81 -2.06", "Ga -0.95 -7.05 -1.81", "O 2.89 -1.66 -2.84", "Ga -1.03 0.29 -2.94", "O -1.99 -3.21 -2.62", "Ga 0.66 -4.64 -4.73", "Ga -2.47 -4.95 -2.35"]}, "run_times": ["the ground state of a slab in VASP, in PBEsol and then r²SCAN and then HSE06, with its answer to a field (104 atoms): 1,653 s on 16 vCPUs (Intel Xeon).", "a core hole of a slab in VASP, in PBEsol and then r²SCAN and then HSE06, 5 runs (104 atoms): 874 to 1,310 s each on 16 vCPUs (AMD EPYC, Intel Xeon)."]}